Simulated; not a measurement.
{"material": "amorphous SiO₂/largely crystalline HfO₂ with an oxide layer of 75% Ho and 25% Ba", "family": "dipole layers between amorphous silica and largely crystalline hafnia", "design": {"dopant": "Ba", "codopant": "Ho", "share": 75}, "added_cations_1e14_per_cm2": {"Ba": 1.81, "Ho": 5.44}, "method": "Learned potentials made this structure. NEP89 quenched the two films, and PET-MAD relaxed them, and then, with every mass set to 25 u, melted the middle of the stack at 5000 K, held it at 3200 K for 4.5 ps, cooled it to 1400 K in 9 ps and then to 100 K, and relaxed it. r²SCAN in our DFT code at 500 eV (PAW, Γ point, dipole correction) then relaxed it for up to 12 steps, towards 0.12 eV/Å. Atoms tagged 0 stayed where the potentials put them, and those tagged 2 moved as one body. The undoped stacks' and crystalline oxides' values were calculated beforehand in our DFT code, with the same PAW files. A threshold shift is the vacuum step of a blank, which is the same stack with a layer of HfO₂, less this stack's. The learned potential is poor for open 4f shells, so it melted Y in place of Ho, and only the DFT relaxation tells the two apart. There Ho is trivalent, with its 4f electrons held in the core, so their levels are left out of the gap.", "check_against_measurements": "This method missed its check: for six elements, differences between mean shifts were 0.32 V off, where 0.25 was allowed and predicting no change gives 0.44. That supports a large change's direction, and not its size. The other quantities are unchecked. No measured shift was compared for Ba. No measured shift was compared for Ho.", "limits": "There is no silicon channel, gate metal or fixed charge, and the layer was put at the interface by hand. The potentials have no explicit long-range electrostatics. PET-MAD's energies favour large dipoles more than r²SCAN's do, so it probably exaggerates differences between layers. The slab's free faces can set its gap. The melt's height is fixed by an assumed volume for each oxide, which the added thickness mostly repeats.", "note": "This is one small glass. Its step scatters from glass to glass by 0.6 to 1.2 V, depending on the layer, so only the mean of many is a prediction. A state's shares are as our DFT code divides it among the atoms, and another division would give other shares.", "caution": "Some of these results are doubtful; see the notes after them.", "zero_of_the_shifts": "The blank only adds HfO₂ to HfO₂, which should shift nothing, yet its vacuum step lies 0.26 ± 0.05 V from that of the stack with no layer, for an unknown cause. So the zero of these shifts is unsure by about that much, and those from the blank were mostly more negative than the measured ones.", "threshold_shift_of_all_cells_V": {"mean": -0.553, "standard_error": 0.078, "cells": 128, "mean_from_the_stack_with_no_layer": -0.289}, "r2SCAN": {"vacuum_step_hafnia_less_silica_eV": -1.941, "slab_gap_eV": 3.333, "highest_filled_state_shares": {"O": 0.91, "Si": 0.05, "Hf": 0.0, "Ho": 0.0, "Ba": 0.04}, "lowest_empty_state_shares": {"O": 0.39, "Si": 0.0, "Hf": 0.61, "Ho": 0.0, "Ba": 0.0}, "threshold_shift_V": 1.193, "largest_force_left_eV_per_angstrom": 0.215, "dopants": {"Ba": {"effective_coordination_number": 5.89, "oxygen_bond_angstrom": 2.727, "share_of_its_oxygens_on_Si": 0.77, "share_of_its_oxygens_on_Hf": 0.31}, "Ho": {"effective_coordination_number": 5.61, "oxygen_bond_angstrom": 2.262, "share_of_its_oxygens_on_Si": 0.45, "share_of_its_oxygens_on_Hf": 0.66}}, "Si_O_Si_bridges": 40, "oxygens_on_one_Si": 16, "O_O_bonds": 0}, "structure_from_the_learned_potentials": {"cell_angstrom": [10.5, 10.5, 29.0], "elements": "O Si Si O Si Si O O O O O O O O Si Si O Si O O Si O Si O O O O O O O O O Si Si Si Si O Si O O O O O O O O O Si Si Si O O Si O Si Si Si O O Si O Si O O O O O O O O Si O O O O Hf O Hf Hf O O Hf O O Hf O O O O O O O O O Hf O O O O Hf Hf O Hf Hf Hf O O Hf O Hf O O Hf Hf Hf O Hf O Hf Hf O Hf O O O O O O O O O O O O Hf O O Hf O O Hf Hf O O O O O O Ho Ho Ho O O Ho O O Ho O Ba Ho O O Ba", "tags": "0011110101001001111010101000011110000011100111111000010001011110000010012121122121112112222211121212122112222122222112121111111221211112222112121111111111111111111", "positions_angstrom": [[3.792, 8.636, 7.673], [7.759, 6.128, 5.94], [9.737, 1.07, 9.527], [2.778, 8.572, 12.036], [0.403, 8.581, 9.043], [9.926, 0.197, 13.99], [2.529, 9.743, 5.744], [4.045, 5.141, 9.821], [0.84, 8.974, 7.547], [9.792, 7.347, 9.078], [9.82, 1.981, 8.076], [0.315, 0.647, 6.056], [8.633, 9.767, 13.884], [5.934, 2.507, 5.65], [5.158, 8.145, 8.414], [2.247, 9.417, 13.339], [9.588, 1.435, 13.011], [3.187, 1.146, 9.126], [5.736, 8.099, 15.109], [5.305, 6.587, 8.032], [9.356, 1.233, 16.821], [7.894, 6.068, 7.551], [6.823, 6.335, 12.605], [7.062, 10.428, 5.604], [5.854, 0.81, 10.55], [6.581, 5.103, 5.492], [7.075, 1.338, 7.802], [5.059, 8.904, 5.367], [7.426, 7.683, 5.531], [4.606, 8.284, 9.972], [1.76, 8.022, 9.798], [8.338, 0.667, 10.177], [7.519, 4.102, 10.55], [0.003, 4.905, 6.079], [1.467, 10.311, 6.829], [2.9, 5.617, 5.873], [6.392, 8.9, 7.672], [5.436, 4.038, 5.957], [5.958, 2.903, 13.447], [6.789, 7.861, 12.13], [6.562, 3.142, 9.66], [0.161, 3.307, 5.926], [8.515, 2.015, 5.753], [6.767, 5.282, 11.351], [10.276, 0.821, 15.51], [10.479, 2.135, 10.592], [3.044, 2.277, 10.257], [9.758, 2.667, 11.974], [6.115, 1.623, 9.127], [7.073, 1.446, 6.183], [10.377, 5.223, 7.678], [4.625, 1.343, 8.381], [3.629, 8.592, 6.037], [8.718, 4.879, 9.714], [6.535, 8.962, 6.033], [9.963, 1.967, 6.456], [4.356, 5.309, 8.297], [0.715, 9.872, 13.423], [9.2, 5.596, 5.358], [4.888, 4.108, 13.634], [3.086, 10.337, 10.131], [3.087, 8.761, 10.433], [10.492, 10.067, 9.6], [1.372, 5.433, 5.405], [4.016, 4.548, 5.286], [2.956, 5.472, 7.499], [5.168, 4.098, 7.573], [2.117, 0.875, 7.902], [8.258, 3.17, 11.641], [3.246, 7.139, 5.465], [9.157, 5.873, 8.531], [2.511, 0.379, 18.082], [4.304, 7.566, 23.714], [5.826, 0.145, 13.327], [0.807, 10.38, 23.669], [6.154, 2.088, 19.754], [7.721, 0.936, 19.776], [0.806, 3.76, 22.179], [4.307, 9.012, 22.192], [4.572, 0.873, 19.391], [6.058, 5.175, 21.697], [2.754, 7.159, 19.753], [7.852, 1.098, 16.309], [7.457, 6.057, 19.452], [4.306, 3.759, 22.181], [2.082, 5.604, 18.724], [3.218, 0.235, 13.413], [6.058, 10.425, 21.707], [0.806, 5.126, 23.654], [7.804, 10.38, 23.668], [7.808, 5.127, 23.654], [2.556, 5.174, 21.698], [7.996, 8.347, 20.127], [6.134, 3.106, 17.965], [2.584, 1.799, 19.544], [7.804, 2.322, 23.71], [4.86, 0.166, 16.332], [7.804, 7.567, 23.713], [2.776, 8.601, 14.672], [6.055, 6.422, 23.284], [4.699, 9.73, 14.635], [4.304, 2.32, 23.712], [0.806, 9.014, 22.194], [1.52, 6.977, 15.801], [7.715, 4.537, 18.056], [2.557, 2.645, 21.897], [9.556, 7.899, 21.902], [7.806, 9.013, 22.193], [9.555, 10.426, 21.712], [6.083, 7.553, 19.636], [6.055, 7.899, 21.901], [2.555, 10.426, 21.71], [9.555, 6.42, 23.284], [9.554, 1.178, 23.293], [2.556, 6.422, 23.284], [8.082, 4.077, 16.101], [9.294, 6.753, 20.049], [0.806, 2.322, 23.709], [9.564, 1.696, 19.776], [6.055, 1.174, 23.291], [9.56, 0.142, 18.007], [4.266, 9.819, 18.133], [9.643, 5.422, 18.555], [0.814, 0.763, 19.918], [0.226, 8.108, 16.768], [6.159, 5.711, 17.26], [7.89, 3.47, 19.973], [9.555, 2.647, 21.899], [4.31, 10.378, 23.666], [0.705, 5.075, 16.252], [4.307, 5.126, 23.654], [4.307, 8.71, 20.128], [0.663, 7.878, 19.976], [2.47, 3.061, 18.0], [5.242, 6.239, 15.586], [9.557, 5.174, 21.697], [6.054, 2.646, 21.898], [7.805, 3.761, 22.18], [2.556, 7.9, 21.902], [4.529, 6.213, 19.547], [0.78, 4.243, 18.075], [2.556, 1.177, 23.292], [5.962, 8.633, 18.036], [0.806, 7.566, 23.713], [0.587, 6.667, 14.173], [3.464, 6.26, 16.285], [5.383, 5.727, 13.449], [4.824, 4.155, 15.305], [6.499, 2.583, 15.634], [4.143, 4.574, 18.162], [4.395, 1.625, 12.039], [0.665, 3.332, 20.029], [7.934, 6.014, 13.733], [9.734, 5.026, 14.425], [9.74, 2.581, 17.763], [2.812, 8.295, 18.118], [0.875, 9.486, 18.338], [4.282, 3.324, 20.073], [8.091, 8.769, 16.247], [7.344, 9.987, 11.895], [0.02, 3.86, 12.732], [3.625, 3.679, 12.776], [1.994, 4.603, 10.868]]}, "structure_after_r2SCAN": {"cell_angstrom": [10.5, 10.5, 29.0], "elements": "O Si Si O Si Si O O O O O O O O Si Si O Si O O Si O Si O O O O O O O O O Si Si Si Si O Si O O O O O O O O O Si Si Si O O Si O Si Si Si O O Si O Si O O O O O O O O Si O O O O Hf O Hf Hf O O Hf O O Hf O O O O O O O O O Hf O O O O Hf Hf O Hf Hf Hf O O Hf O Hf O O Hf Hf Hf O Hf O Hf Hf O Hf O O O O O O O O O O O O Hf O O Hf O O Hf Hf O O O O O O Ho Ho Ho O O Ho O O Ho O Ba Ho O O Ba", "tags": "0011110101001001111010101000011110000011100111111000010001011110000010012121122121112112222211121212122112222122222112121111111221211112222112121111111111111111111", "positions_angstrom": [[3.792, 8.636, 7.673], [7.759, 6.128, 5.94], [9.744, 1.075, 9.497], [2.943, 8.548, 11.984], [0.404, 8.591, 9.044], [10.032, 0.238, 13.522], [2.529, 9.743, 5.744], [4.08, 5.144, 9.829], [0.84, 8.974, 7.547], [9.809, 7.335, 9.088], [9.82, 1.981, 8.076], [0.315, 0.647, 6.056], [8.679, 9.943, 13.249], [5.934, 2.507, 5.65], [5.158, 8.145, 8.414], [2.229, 9.493, 13.112], [9.912, 1.783, 13.08], [3.182, 1.15, 9.086], [5.648, 8.293, 14.514], [5.305, 6.587, 8.032], [9.404, 1.092, 16.23], [7.894, 6.068, 7.551], [6.673, 6.504, 12.393], [7.062, 10.428, 5.604], [5.797, 0.918, 10.5], [6.581, 5.103, 5.492], [7.075, 1.338, 7.802], [5.059, 8.904, 5.367], [7.426, 7.683, 5.531], [4.642, 8.323, 9.953], [1.774, 8.05, 9.788], [8.328, 0.705, 10.114], [7.536, 4.108, 10.51], [0.003, 4.905, 6.079], [1.467, 10.311, 6.829], [2.9, 5.617, 5.873], [6.392, 8.9, 7.672], [5.436, 4.038, 5.957], [5.793, 3.166, 12.936], [6.718, 7.976, 11.809], [6.562, 3.198, 9.605], [0.161, 3.307, 5.926], [8.515, 2.015, 5.753], [6.886, 5.371, 11.257], [10.426, 0.386, 15.138], [10.486, 2.159, 10.529], [2.976, 2.344, 10.126], [9.803, 2.825, 11.855], [6.099, 1.686, 9.082], [7.073, 1.446, 6.183], [10.377, 5.223, 7.678], [4.625, 1.343, 8.381], [3.629, 8.592, 6.037], [8.777, 4.82, 9.679], [6.535, 8.962, 6.033], [9.963, 1.967, 6.456], [4.356, 5.309, 8.297], [0.729, 9.934, 12.787], [9.2, 5.596, 5.358], [4.699, 4.298, 13.324], [3.09, 10.366, 10.114], [3.123, 8.784, 10.384], [10.488, 10.078, 9.585], [1.372, 5.433, 5.405], [4.016, 4.548, 5.286], [2.956, 5.472, 7.499], [5.168, 4.098, 7.573], [2.117, 0.875, 7.902], [8.234, 3.14, 11.61], [3.246, 7.139, 5.465], [9.157, 5.873, 8.531], [2.551, 0.358, 17.414], [4.353, 7.434, 22.931], [5.871, 0.506, 13.213], [0.855, 10.248, 22.886], [6.14, 2.03, 18.994], [7.668, 0.841, 19.084], [0.855, 3.629, 21.396], [4.355, 8.88, 21.409], [4.553, 0.796, 18.851], [6.107, 5.044, 20.915], [2.778, 7.084, 18.997], [7.968, 1.081, 15.566], [7.604, 5.918, 18.96], [4.354, 3.628, 21.399], [2.03, 5.607, 17.907], [3.169, 0.351, 13.144], [6.107, 10.293, 20.925], [0.854, 4.994, 22.872], [7.852, 10.248, 22.886], [7.857, 4.995, 22.872], [2.605, 5.042, 20.916], [8.039, 8.293, 19.266], [6.148, 3.092, 17.238], [2.593, 1.801, 18.843], [7.852, 2.19, 22.927], [4.971, 0.405, 15.966], [7.852, 7.435, 22.93], [2.59, 8.817, 14.547], [6.104, 6.29, 22.502], [4.672, 9.973, 14.321], [4.352, 2.188, 22.93], [0.855, 8.882, 21.412], [1.484, 7.002, 15.517], [7.757, 4.492, 17.432], [2.605, 2.514, 21.114], [9.605, 7.767, 21.12], [7.854, 8.881, 21.41], [9.603, 10.294, 20.93], [6.131, 7.317, 18.733], [6.104, 7.767, 21.119], [2.604, 10.295, 20.927], [9.604, 6.289, 22.502], [9.603, 1.047, 22.511], [2.604, 6.29, 22.502], [8.104, 4.063, 15.482], [9.401, 6.803, 19.179], [0.854, 2.19, 22.926], [9.514, 1.576, 19.09], [6.104, 1.043, 22.508], [9.464, 0.051, 17.471], [4.277, 9.774, 17.584], [9.664, 5.297, 17.812], [0.834, 0.74, 19.226], [0.037, 7.81, 16.648], [6.328, 5.913, 16.839], [7.965, 3.321, 19.217], [9.603, 2.515, 21.116], [4.358, 10.246, 22.883], [0.756, 5.011, 15.546], [4.355, 4.994, 22.872], [4.38, 8.565, 19.35], [0.793, 7.981, 19.354], [2.516, 3.016, 17.233], [5.368, 6.456, 15.134], [9.605, 5.042, 20.914], [6.102, 2.515, 21.115], [7.853, 3.629, 21.397], [2.605, 7.768, 21.119], [4.505, 6.086, 18.775], [0.797, 4.125, 17.342], [2.604, 1.045, 22.509], [5.917, 8.541, 17.225], [0.854, 7.434, 22.93], [0.317, 7.027, 13.975], [3.546, 6.332, 15.711], [5.161, 5.904, 13.046], [4.919, 4.276, 14.985], [6.509, 2.51, 14.987], [4.143, 4.493, 17.318], [4.261, 1.835, 11.865], [0.782, 3.276, 19.284], [7.567, 6.326, 13.767], [9.621, 5.249, 14.047], [9.846, 2.456, 17.067], [2.759, 8.279, 17.394], [0.884, 9.535, 17.726], [4.299, 3.275, 19.291], [8.204, 8.665, 15.508], [7.193, 10.091, 11.632], [-0.034, 4.196, 12.349], [3.356, 3.81, 12.645], [1.824, 4.656, 10.436]]}, "notes_on_the_results": {"known_limit": "Where our DFT code holds a lanthanide's 4f shell in the core, it uses pslibrary's PAW files with an added f projector. That projector was set by agreement with VASP, so a repeat in VASP isn't wholly independent. "}, "run_times": ["melt and quench of 2 cells with the learned potential PET-MAD, 64 runs (163 atoms): 2,783 to 5,676 s each on 4 vCPUs (AMD EPYC, Intel Xeon).", "r²SCAN relaxation in our DFT code, 128 runs (163 atoms): 131 to 1,271 s each on 16 vCPUs (AMD EPYC, Intel Xeon).", "HSE06 single point in our DFT code, 4 runs (163 atoms): 660 to 1,453 s each on 16 vCPUs (Intel Xeon)."]}